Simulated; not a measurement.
{"formula": "CaTaO2N", "space_group": "Pmc2_1", "property": "a calculation that gave no result", "of": "the paramagnet's gap, local moments and mass enhancement, from its d electrons' repulsion", "method": {"name": "DFT+DMFT, starting from the crystal as relaxed in r²SCAN", "program": "Quantum ESPRESSO 7.5", "settings": {"double_counting": "following", "bands": "pbesol", "kelvin": 600, "anion_u": true}, "in_general": "Dynamical mean-field theory solves open d shells' density–density repulsion by quantum Monte Carlo, without magnetic order, spin–orbit coupling or correlations between atoms. It starts from DFT, with a fixed U lowering anions' p levels. U is from linear response (±0.5 eV), and J 70% of the atom's. Gaps are mostly within 1 eV of measurement (Fe₂O₃'s is nearly doubled), γ within about threefold. Some Mott insulators stay metallic. This calculation starts from PBEsol's bands. In our tests its gaps on r²SCAN's and PBEsol's bands differed by up to about 0.8 eV, either way. On r²SCAN's its γ was lower in 9 of 10 metals, typically by 15%, and so further below measurement in 8. On r²SCAN's bands over a third of the high-spin oxides of Mn, Fe and Co didn't settle, and so got no values. On PBEsol's, the fluoride MnF₂'s gap is 2 to 4 eV too narrow. Quantum ESPRESSO gives the bands and U. TRIQS gives the orbitals and lattice sums, and w2dynamics the Monte Carlo, which TRIQS repeats. Our own scripts run the loop, fit the self-energy, and derive gaps, masses and γ.", "caveats": ["The real crystal has O and N mixed. This is an ordered model of it."]}, "notes": ["Its times may leave out other runs that it had begun."], "structure": {"cell": {"a": 7.788, "b": 5.559, "c": 5.667}, "sites": [["Ca", "2a", 0, 0.2352, 0], ["Ca", "2b", 0.5, 0.2565, 0.0825], ["Ta", "4c", 0.2543, 0.2645, 0.5469], ["O", "2a", 0, 0.329, 0.5475], ["O", "2b", 0.5, 0.1531, 0.5026], ["O", "4c", 0.2034, 0.0378, 0.2348], ["N", "4c", 0.2953, 0.4643, 0.8154]], "relaxed_in": "r²SCAN", "starting_structure": "a calculated one from the Materials Project"}, "notes_on_the_results": {"notes": ["In PBEsol without spin, the d shell of Ta has under 0.25 states in the nearest 1.5 eV of the filled bands or of the empty ones. That is this method's cut-off, so it finds no open shell to correlate."]}, "run_times": {"this_calculation": ["Quantum ESPRESSO, PBEsol ground state with its orbital projections (20 atoms): 56 s on 16 vCPUs (Intel Xeon)."]}}